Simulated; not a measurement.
{"material": "YSn₃ on InAs(001)", "family": "metallic compounds on III–V and II–VI semiconductors", "design": {"semiconductor": "InAs", "face": "(001)", "contact": "YSn3"}, "name": "YSn₃ on InAs(001)", "semiconductor": "InAs", "semiconductor_face": "(001)", "contact": "YSn3", "contact_structure": "relaxed from COD 4343790", "contact_space_group": "Pm-3m", "spin": "none, so any magnetic order is left out", "terminating_element": null, "segregated_element": null, "method": "Periodic cells of alternating semiconductor and contact, each with two interfaces and its own orientation of the contact, which takes the strain. The learned potential PET-MAD chose each cell's endings and arrangement. Our DFT code then relaxed all but the semiconductor's middle in r²SCAN (PAW, 480 eV). A barrier joins r²SCAN's Fermi level to the bulk's HSE06 band edges through the electrostatic potential in that middle, with spin–orbit coupling in the valence edge. It and the interface energy are means of the cell's two interfaces. The interface energy is against the bulk semiconductor and the strained contact, whose strain energy is the learned potential's, at the chemical potentials given, which are in the middle of any range that is left free, and against the pure element for any added atoms. That with no reservoir has each cell at the potentials that favour it least, of those that the two crystals allow. A relaxation has settled once its forces are under 0.12 eV/Å and the next step promises under 0.03 eV, or once they are under 0.35 eV/Å and two steps have gained under 0.03 eV.", "check_against_measurements": {"summary": "This method failed its comparison with measurements on such contacts. Against 47 published barriers of cleanly laid contacts on III–V crystals, nearly all pure metals and two on an antimony-covered face, it was 0.30 eV off (root mean square), and 0.19 eV too low on average. The difference between two contacts on one crystal was 0.22 eV off, which is worse than the 0.17 eV of predicting none, though the difference between two semiconductors under one metal did beat that. These compounds, the ordered alloys and interface energies are unchecked. So these values are this method's, and aren't known to be a real contact's.", "properties": {}}, "notes": ["arsenic's chemical potential is against its layers as r²SCAN relaxed them, which lie much further apart than in grey arsenic", "every interface is clean and at 0 K; the search lets the outer 3 to 4 Å of each crystal mix, which for a reactive metal can take up most or all of the contact, as that may be only 11 Å thick", "the search is short and can miss the lowest arrangement, and the barriers have no image lowering or band bending", "the k-mesh is shifted to leave out the zone's centre, so states at a band's very edge aren't sampled; a negative barrier means that the Fermi level lies in the band, and its size is rough", "VASP supplied the band edges' small steps from the k-mesh to the true extrema, and the spin–orbit shift"], "caution": "Some of these results are doubtful; see the notes after them.", "electron_barrier_eV": -0.66, "hole_barrier_eV": 0.91, "hse06_band_gap_eV": 0.25, "interface_energy_J_per_m2": -0.24, "interface_energy_with_no_reservoir_J_per_m2": 0.64, "values_are": "means over the cells", "cells_without_a_result": 0, "barrier_standard_error_eV": 0.18, "barrier_standard_error_is": "from the difference between a cell's two interfaces", "chemical_potentials_against_the_elements_eV": {"In": -0.39, "As": -0.39, "Y": -1.0, "Sn": -0.33}, "cells": [{"contact_face": "(100)", "contact_strains_percent": [2.8, 2.8], "area_angstrom2": 93.3, "formula": "As40In35Sn35Y20", "electron_barrier_eV": -0.66, "hole_barrier_eV": 0.91, "interface_energy_J_per_m2": -0.24, "rough_electron_barriers_at_the_semiconductors_upper_and_lower_faces_from_the_field_in_its_middle_eV": [-0.84, -0.48], "k_mesh": [4, 4, 1], "largest_force_eV_per_angstrom": 0.038, "relaxation_settled": true, "thickest_mixed_layer_angstrom": 2.2, "contact_atoms": 55, "contact_atoms_over_3.6_angstrom_from_the_semiconductors": 38, "structure_from_the_learned_potential": {"lattice_angstrom": [[4.319, 8.638, 0.0], [-8.638, 4.319, 0.0], [-2.423, 2.546, 38.867]], "species": ["Sn", "Sn", "Sn", "Sn", "Sn", "Sn", "Sn", "Sn", "Y", "Y", "Y", "Sn", "Y", "Y", "Y", "As", "As", "As", "As", "As", "In", "In", "In", "In", "In", "As", "As", "As", "As", "As", "In", "In", "In", "In", "In", "As", "As", "As", "As", "As", "In", "In", "In", "In", "In", "As", "As", "As", "As", "As", "In", "In", "In", "In", "In", "As", "As", "As", "As", "As", "In", "In", "In", "In", "In", "As", "As", "As", "As", "As", "In", "In", "In", "In", "In", "As", "As", "As", "As", "As", "In", "In", "In", "In", "Y", "In", "As", "As", "As", "As", "As", "Y", "Y", "Sn", "Y", "Sn", "Y", "Y", "Sn", "Sn", "Sn", "Sn", "Sn", "Sn", "Sn", "Sn", "Y", "Y", "Y", "Y", "Sn", "Sn", "Sn", "Sn", "Sn", "Sn", "Sn", "Sn", "Sn", "Sn", "Sn", "Sn", "Y", "Y", "Y", "Y", "Sn", "Sn", "Sn", "Sn"], "cartesian_positions_angstrom": [[-3.654, 3.664, -14.184], [-2.326, 11.304, -14.242], [2.021, 8.296, -14.102], [-4.536, 6.536, -13.909], [0.818, 1.131, -13.901], [-0.943, 7.208, -14.291], [0.035, 4.359, -14.076], [2.914, 5.428, -13.971], [-2.899, 8.813, -12.458], [-1.797, 2.05, -12.263], [2.048, 2.93, -11.525], [-0.663, 11.083, -11.542], [-3.95, 12.094, -11.413], [-3.045, 5.311, -11.182], [0.81, 6.75, -11.464], [-0.424, 4.181, -10.999], [-5.865, 4.703, -10.229], [-5.207, 9.573, -10.855], [-1.835, 7.693, -10.097], [2.312, 8.876, -10.054], [-3.944, 4.315, -8.229], [-0.969, 4.35, -8.406], [-4.085, 8.581, -8.6], [4.177, 8.691, -8.161], [0.081, 8.553, -8.392], [-0.024, 10.732, -6.9], [-4.345, 6.542, -6.885], [-4.254, 10.714, -6.943], [-0.009, 2.3, -6.917], [0.014, 6.374, -6.92], [2.16, 6.478, -5.344], [-2.16, 2.16, -5.344], [-2.16, 6.478, -5.344], [-2.16, 10.797, -5.344], [-6.478, 6.478, -5.344], [2.16, 8.638, -3.818], [-2.16, 4.319, -3.818], [-2.16, 8.638, -3.818], [-6.478, 4.319, -3.818], [2.16, 4.319, -3.818], [-4.319, 8.638, -2.29], [0.0, 0.0, -2.29], [0.0, 4.319, -2.29], [0.0, 8.638, -2.29], [-4.319, 4.319, -2.29], [-4.319, 10.797, -0.764], [0.0, 2.16, -0.764], [0.0, 6.478, -0.764], [-4.319, 2.16, -0.764], [-4.319, 6.478, -0.764], [-2.16, 6.478, 0.764], [-2.16, 10.797, 0.764], [-6.478, 6.478, 0.764], [2.16, 6.478, 0.764], [-2.16, 2.16, 0.764], [-2.16, 8.638, 2.29], [-6.478, 4.319, 2.29], [2.16, 4.319, 2.29], [2.16, 8.638, 2.29], [-2.16, 4.319, 2.29], [0.0, 4.319, 3.818], [0.0, 8.638, 3.818], [-4.319, 4.319, 3.818], [-4.319, 8.638, 3.818], [4.319, 8.638, 3.818], [0.0, 6.478, 5.344], [-4.319, 2.16, 5.344], [-4.319, 6.478, 5.344], [-4.319, 10.797, 5.344], [0.0, 2.16, 5.344], [-6.484, 6.512, 6.829], [2.126, 6.576, 6.899], [-2.15, 2.103, 6.88], [-2.162, 6.538, 6.811], [-2.146, 10.779, 6.804], [-6.445, 4.318, 8.299], [-6.502, 8.661, 8.402], [2.047, 8.682, 8.573], [-1.977, 8.686, 8.43], [-2.015, 4.304, 8.513], [-4.359, 4.34, 9.864], [-4.288, 12.662, 9.768], [-4.278, 8.732, 9.754], [0.273, 3.916, 10.21], [-1.581, 6.561, 10.217], [0.489, 8.854, 10.893], [-4.064, 6.645, 11.494], [0.354, 1.686, 11.521], [-4.324, 10.666, 11.582], [-4.577, 2.7, 11.916], [-0.332, 5.414, 12.429], [-6.944, 3.925, 12.904], [2.063, 6.802, 13.427], [-1.964, 1.389, 13.051], [-3.025, 4.63, 13.479], [-5.082, 8.165, 13.647], [-2.057, 8.919, 12.991], [0.51, 3.168, 14.0], [-5.722, 5.732, 15.328], [-0.32, 0.349, 15.401], [-3.529, 10.466, 15.341], [-4.729, 2.648, 15.511], [-2.756, 7.115, 15.526], [0.233, 8.312, 15.576], [1.584, 5.182, 16.126], [-1.582, 3.872, 16.171], [-1.94, 9.104, 17.973], [3.319, 7.186, 17.932], [-3.838, 5.363, 17.996], [0.839, 2.254, 17.894], [-6.548, 3.644, 17.813], [-2.568, 1.529, 17.817], [-5.048, 8.286, 17.99], [-0.546, 6.127, 17.975], [-4.52, 2.719, 19.903], [-0.277, 0.503, 20.367], [-2.784, 7.096, 20.405], [1.667, 4.952, 20.076], [-3.689, 10.312, 20.404], [0.812, 8.05, 19.914], [-5.953, 5.825, 20.471], [-1.504, 3.847, 19.94], [-1.124, 9.28, 22.094], [2.603, 6.974, 22.537], [-3.708, 4.584, 22.536], [0.435, 3.158, 22.438], [-6.966, 3.68, 22.586], [-2.414, 1.568, 22.28], [-4.824, 8.106, 22.388], [-0.649, 6.135, 22.369]]}, "structure_relaxed_in_r2scan": {"lattice_angstrom": [[4.319, 8.638, 0.0], [-8.638, 4.319, 0.0], [-2.55, 2.538, 38.902]], "species": ["Sn", "Sn", "Sn", "Sn", "Sn", "Sn", "Sn", "Sn", "Y", "Y", "Y", "Sn", "Y", "Y", "Y", "As", "As", "As", "As", "As", "In", "In", "In", "In", "In", "As", "As", "As", "As", "As", "In", "In", "In", "In", "In", "As", "As", "As", "As", "As", "In", "In", "In", "In", "In", "As", "As", "As", "As", "As", "In", "In", "In", "In", "In", "As", "As", "As", "As", "As", "In", "In", "In", "In", "In", "As", "As", "As", "As", "As", "In", "In", "In", "In", "In", "As", "As", "As", "As", "As", "In", "In", "In", "In", "Y", "In", "As", "As", "As", "As", "As", "Y", "Y", "Sn", "Y", "Sn", "Y", "Y", "Sn", "Sn", "Sn", "Sn", "Sn", "Sn", "Sn", "Sn", "Y", "Y", "Y", "Y", "Sn", "Sn", "Sn", "Sn", "Sn", "Sn", "Sn", "Sn", "Sn", "Sn", "Sn", "Sn", "Y", "Y", "Y", "Y", "Sn", "Sn", "Sn", "Sn"], "cartesian_positions_angstrom": [[-3.641, 3.612, -14.17], [-2.287, 11.273, -14.222], [2.094, 8.322, -14.08], [-4.452, 6.53, -13.902], [0.832, 1.13, -13.917], [-0.951, 7.264, -14.252], [0.065, 4.404, -14.12], [3.006, 5.46, -14.004], [-2.873, 8.827, -12.379], [-1.81, 2.045, -12.207], [2.069, 2.954, -11.582], [-0.669, 11.07, -11.519], [-3.932, 12.1, -11.384], [-3.032, 5.318, -11.177], [0.858, 6.741, -11.495], [-0.4, 4.191, -10.98], [-5.897, 4.749, -10.196], [-5.22, 9.588, -10.844], [-1.856, 7.669, -9.99], [2.272, 8.864, -10.01], [-3.971, 4.323, -8.224], [-0.992, 4.349, -8.407], [-4.061, 8.61, -8.594], [4.312, 8.725, -8.263], [0.116, 8.534, -8.386], [-0.026, 10.726, -6.884], [-4.347, 6.56, -6.852], [-4.267, 10.754, -6.917], [-0.017, 2.299, -6.891], [0.012, 6.369, -6.882], [2.16, 6.478, -5.344], [-2.16, 2.16, -5.344], [-2.16, 6.478, -5.344], [-2.16, 10.797, -5.344], [-6.478, 6.478, -5.344], [2.16, 8.638, -3.818], [-2.16, 4.319, -3.818], [-2.16, 8.638, -3.818], [-6.478, 4.319, -3.818], [2.16, 4.319, -3.818], [-4.319, 8.638, -2.29], [0.0, 0.0, -2.29], [0.0, 4.319, -2.29], [0.0, 8.638, -2.29], [-4.319, 4.319, -2.29], [-4.319, 10.797, -0.764], [0.0, 2.16, -0.764], [0.0, 6.478, -0.764], [-4.319, 2.16, -0.764], [-4.319, 6.478, -0.764], [-2.16, 6.478, 0.764], [-2.16, 10.797, 0.764], [-6.478, 6.478, 0.764], [2.16, 6.478, 0.764], [-2.16, 2.16, 0.764], [-2.16, 8.638, 2.29], [-6.478, 4.319, 2.29], [2.16, 4.319, 2.29], [2.16, 8.638, 2.29], [-2.16, 4.319, 2.29], [0.0, 4.319, 3.818], [0.0, 8.638, 3.818], [-4.319, 4.319, 3.818], [-4.319, 8.638, 3.818], [4.319, 8.638, 3.818], [0.0, 6.478, 5.344], [-4.319, 2.16, 5.344], [-4.319, 6.478, 5.344], [-4.319, 10.797, 5.344], [0.0, 2.16, 5.344], [-6.484, 6.514, 6.847], [2.131, 6.565, 6.927], [-2.148, 2.094, 6.912], [-2.165, 6.528, 6.829], [-2.145, 10.785, 6.817], [-6.432, 4.32, 8.278], [-6.472, 8.654, 8.406], [2.062, 8.667, 8.589], [-1.958, 8.679, 8.39], [-1.991, 4.313, 8.473], [-4.328, 4.384, 9.853], [-4.254, 12.645, 9.787], [-4.237, 8.706, 9.774], [0.279, 3.95, 10.223], [-1.582, 6.59, 10.225], [0.528, 8.818, 10.949], [-4.036, 6.64, 11.505], [0.483, 1.689, 11.477], [-4.278, 10.641, 11.57], [-4.579, 2.686, 11.844], [-0.326, 5.428, 12.428], [-6.891, 3.896, 12.908], [2.109, 6.748, 13.437], [-1.901, 1.391, 12.952], [-3.012, 4.575, 13.438], [-5.076, 8.187, 13.65], [-2.035, 8.907, 13.14], [0.514, 3.168, 13.972], [-5.706, 5.745, 15.333], [-0.366, 0.36, 15.377], [-3.629, 10.474, 15.361], [-4.702, 2.653, 15.548], [-2.795, 7.0, 15.532], [0.371, 8.293, 15.621], [1.496, 5.164, 16.131], [-1.637, 3.851, 16.14], [-1.948, 9.074, 17.854], [3.252, 7.191, 17.9], [-3.894, 5.311, 18.031], [0.754, 2.238, 17.752], [-6.595, 3.626, 17.781], [-2.581, 1.518, 17.873], [-5.104, 8.263, 17.951], [-0.603, 6.101, 18.023], [-4.561, 2.691, 19.952], [-0.308, 0.543, 20.327], [-2.783, 7.11, 20.4], [1.69, 4.936, 20.17], [-3.683, 10.261, 20.35], [0.779, 8.033, 20.023], [-6.021, 5.894, 20.401], [-1.55, 3.873, 20.045], [-1.181, 9.294, 22.2], [2.729, 7.0, 22.682], [-3.859, 4.656, 22.648], [0.404, 3.153, 22.518], [-6.982, 3.688, 22.462], [-2.473, 1.632, 22.309], [-4.858, 8.111, 22.436], [-0.644, 6.126, 22.428]]}}], "notes_on_the_results": {"notes": ["in cell 1 the two interfaces together are rich in the semiconductor's anions, as the search could choose among a face's endings and add atoms; a real contact with fewer to draw on could have another barrier", "at electron barriers under 0.11 eV the Fermi level is inside r²SCAN's own conduction band, whose electrons may hold the barrier up", "in its cell the two crystals have mixed, so the interface isn't abrupt: the barrier there is that of the mixed layer found, and not of the contact's own crystal and face, and the interface energy includes the heat of that reaction, as far as this thin cell and short search let it go", "the search could add or remove atoms at the chemical potentials given, as if from a reservoir, and the interface energy includes what that gained; had the two crystals been their only source, with pure elements left over, the same cells would give 0.64 J/m², or less if those elements reacted in turn"]}, "run_times": ["structure search with the learned potential PET-MAD (130 atoms): 443 s on 16 vCPUs (Intel Xeon).", "r²SCAN relaxation in our DFT code (130 atoms): 313 s on 16 vCPUs (AMD EPYC).", "r²SCAN single point in our DFT code (130 atoms): 356 s on 60 vCPUs (AMD EPYC)."]}